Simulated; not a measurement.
{"material": "amorphous SiO₂/largely crystalline HfO₂ with an oxide layer of 50% Ga and 50% Sc", "family": "dipole layers between amorphous silica and largely crystalline hafnia", "design": {"dopant": "Ga", "codopant": "Sc", "share": 50}, "added_cations_1e14_per_cm2": {"Ga": 3.63, "Sc": 3.63}, "method": "Learned potentials made this structure. NEP89 quenched the two films, and PET-MAD relaxed them, and then, with every mass set to 25 u, melted the middle of the stack at 5000 K, held it at 3200 K for 4.5 ps, cooled it to 1400 K in 9 ps and then to 100 K, and relaxed it. r²SCAN at 500 eV (PAW, Γ point, dipole correction) then relaxed it for up to 12 steps, towards 0.12 eV/Å. Atoms tagged 0 stayed where the potentials put them, and those tagged 2 moved as one body. The undoped stacks' and crystalline oxides' values were calculated beforehand in the DFT code, with the same PAW files. A threshold shift is the vacuum step of a blank, which is the same stack with a layer of HfO₂, less this stack's.", "check_against_measurements": "This method missed its check: for six elements, differences between mean shifts were 0.32 V off, where 0.25 was allowed and predicting no change gives 0.44. That supports a large change's direction, and not its size. The other quantities are unchecked. No measured shift was compared for Ga. Measured with Sc alone, in other stacks: −0.05 V for a whole film of its oxide, with fixed charge taken out (Adachi et al., ECS Transactions 11(4), 157, 2007).", "limits": "There is no silicon channel, gate metal or fixed charge, and the layer was put at the interface by hand. The potentials have no explicit long-range electrostatics. PET-MAD's energies favour large dipoles more than r²SCAN's do, so it probably exaggerates differences between layers. The slab's free faces can set its gap. The melt's height is fixed by an assumed volume for each oxide, which the added thickness mostly repeats.", "note": "This is one small glass. Its step scatters from glass to glass by 0.6 to 1.2 V, depending on the layer, so only the mean of many is a prediction. A state's shares are as the DFT code divides it among the atoms, and another division would give other shares.", "zero_of_the_shifts": "The blank only adds HfO₂ to HfO₂, which should shift nothing, yet its vacuum step lies 0.26 ± 0.05 V from that of the stack with no layer, for an unknown cause. So the zero of these shifts is unsure by about that much, and those from the blank were mostly more negative than the measured ones. This layer's mean shift is negative from the blank and positive from the stack with no layer, so the calculation doesn't show which way it moves a threshold.", "threshold_shift_of_all_cells_V": {"mean": -0.052, "standard_error": 0.061, "cells": 126, "mean_from_the_stack_with_no_layer": 0.207}, "r2SCAN": {"vacuum_step_hafnia_less_silica_eV": -1.922, "slab_gap_eV": 3.992, "highest_filled_state_shares": {"O": 0.94, "Si": 0.02, "Hf": 0.01, "Ga": 0.01, "Sc": 0.02}, "lowest_empty_state_shares": {"O": 0.4, "Si": 0.0, "Hf": 0.6, "Ga": 0.0, "Sc": 0.0}, "threshold_shift_V": -0.081, "largest_force_left_eV_per_angstrom": 0.091, "dopants": {"Ga": {"effective_coordination_number": 4.29, "oxygen_bond_angstrom": 1.896, "share_of_its_oxygens_on_Si": 0.33, "share_of_its_oxygens_on_Hf": 0.72}, "Sc": {"effective_coordination_number": 4.81, "oxygen_bond_angstrom": 2.077, "share_of_its_oxygens_on_Si": 0.4, "share_of_its_oxygens_on_Hf": 0.7}}, "Si_O_Si_bridges": 41, "oxygens_on_one_Si": 14, "O_O_bonds": 0}, "structure_from_the_learned_potentials": {"cell_angstrom": [10.5, 10.5, 29.0], "elements": "O O Si O Si Si Si O O O O Si O O O O O O O Si O Si O Si O Si Si O O Si O Si O O O O O Si O O Si O Si Si O O Si O O O O Si Si O O O Si O Si O O O O O O O O Si O Si Si O Hf O O Hf O Hf O O Hf O Hf O O O O O Hf Hf O O Hf O O O O Hf O O Hf O O O O O O O Hf Hf O O O O Hf O Hf O Hf Hf O O Hf Hf Hf O O Hf O O Hf O Hf O O O O Hf O Hf O O O O O Ga O Ga O O O O Sc O Ga O Sc Ga Sc O O O Sc O", "tags": "01110001101101101001010101101101101111000100010111111011000110001001110122111111122221211221121121211211112212212122222112221121222221112211212111111111111111111111", "positions_angstrom": [[1.367, 3.552, 9.144], [3.391, 1.5, 18.014], [7.01, 4.681, 9.593], [4.747, 3.621, 12.324], [2.68, 0.043, 7.349], [1.785, 3.06, 7.648], [7.221, 2.867, 6.032], [4.403, 9.122, 13.156], [8.981, 9.555, 11.0], [1.906, 1.447, 7.581], [6.63, 8.951, 11.713], [3.737, 7.839, 12.397], [5.672, 4.278, 8.736], [0.506, 6.044, 13.62], [4.525, 6.401, 12.393], [3.459, 10.0, 8.695], [9.326, 4.496, 14.685], [0.466, 3.497, 6.722], [2.461, 7.602, 8.674], [10.354, 1.151, 12.437], [6.526, 1.433, 5.631], [0.105, 6.112, 11.999], [8.234, 2.994, 7.385], [7.44, 9.899, 10.726], [9.153, 5.465, 6.655], [4.768, 5.065, 11.493], [8.897, 0.39, 14.894], [6.089, 9.77, 6.865], [7.154, 0.981, 11.033], [4.408, 0.059, 13.907], [8.081, 5.749, 8.973], [0.015, 9.18, 10.979], [2.402, 2.861, 11.413], [5.876, 3.805, 6.245], [0.61, 2.198, 13.371], [0.176, 7.662, 11.534], [6.284, 5.287, 10.942], [2.116, 4.155, 10.468], [10.291, 7.312, 7.968], [7.688, 7.738, 7.443], [4.943, 3.433, 7.556], [9.079, 0.578, 13.299], [8.811, 6.591, 7.776], [9.366, 3.856, 6.502], [3.839, 0.305, 6.201], [3.6, 8.308, 10.844], [5.399, 0.698, 6.598], [3.588, 4.898, 10.366], [9.22, 5.31, 11.816], [5.871, 7.63, 14.952], [2.79, 3.714, 13.924], [3.13, 9.248, 16.421], [8.055, 2.301, 11.216], [5.242, 8.067, 8.655], [7.788, 3.36, 10.049], [9.636, 1.943, 11.202], [3.756, 8.474, 9.226], [8.5, 3.417, 5.113], [6.584, 8.789, 8.033], [3.629, 1.251, 13.12], [1.202, 5.27, 11.163], [1.533, 9.385, 7.052], [3.312, 3.668, 7.346], [7.314, 9.8, 9.082], [5.969, 0.48, 13.971], [0.505, 9.265, 9.445], [5.182, 1.82, 7.788], [1.849, 6.976, 14.751], [7.61, 3.0, 12.657], [3.354, 2.795, 12.721], [1.046, 8.33, 8.231], [0.715, 10.354, 11.896], [8.441, 9.764, 22.353], [4.943, 0.7, 23.88], [8.398, 9.348, 15.098], [10.076, 8.342, 19.664], [1.464, 9.088, 20.063], [5.058, 0.496, 18.524], [8.47, 9.602, 20.24], [6.608, 1.739, 18.137], [10.142, 2.819, 19.708], [10.188, 5.632, 22.071], [1.436, 4.513, 22.357], [3.191, 0.376, 22.068], [3.189, 5.624, 22.062], [8.107, 6.86, 13.666], [10.191, 0.381, 22.06], [1.407, 1.783, 19.599], [3.362, 3.911, 15.952], [6.69, 7.1, 23.453], [1.438, 0.698, 23.881], [1.61, 2.873, 16.129], [6.512, 2.444, 14.435], [1.436, 3.14, 23.831], [4.884, 2.733, 15.487], [4.804, 5.385, 16.542], [4.935, 3.142, 23.835], [9.318, 6.44, 15.061], [3.188, 3.098, 21.875], [0.045, 6.676, 18.666], [6.697, 3.011, 19.746], [8.437, 5.952, 23.887], [5.205, 7.156, 19.49], [1.464, 4.274, 20.256], [3.921, 9.193, 17.864], [8.231, 7.116, 19.577], [10.189, 8.355, 21.874], [6.689, 8.353, 21.87], [4.711, 5.472, 18.56], [10.19, 7.102, 23.459], [4.94, 5.95, 23.876], [6.684, 4.662, 18.455], [10.191, 3.105, 21.873], [8.507, 4.316, 20.199], [3.19, 7.097, 23.45], [3.19, 8.35, 21.866], [10.191, 1.848, 23.455], [6.691, 0.381, 22.063], [6.69, 1.846, 23.458], [3.13, 2.779, 19.718], [1.986, 5.507, 15.502], [8.441, 0.699, 23.881], [1.44, 9.764, 22.352], [3.19, 1.847, 23.459], [8.626, 5.495, 18.479], [3.038, 4.172, 18.109], [8.439, 8.394, 23.826], [3.302, 8.316, 19.684], [4.939, 8.392, 23.824], [8.442, 3.14, 23.828], [4.939, 4.509, 22.356], [6.69, 5.628, 22.065], [8.44, 4.516, 22.358], [4.811, 4.278, 20.191], [8.352, 1.815, 20.035], [6.649, 4.592, 14.394], [1.442, 8.392, 23.825], [4.941, 9.763, 22.352], [4.898, 9.62, 20.212], [6.734, 8.439, 19.765], [1.442, 5.951, 23.882], [9.924, 1.6, 18.067], [6.685, 3.102, 21.877], [10.28, 4.268, 18.208], [0.408, 7.735, 15.392], [1.372, 5.334, 18.726], [6.675, 9.666, 18.237], [6.257, 6.006, 15.541], [3.819, 10.328, 15.418], [2.424, 7.514, 13.297], [2.824, 6.553, 18.913], [7.941, 1.581, 15.47], [1.282, 1.355, 17.365], [2.896, 7.829, 15.751], [0.014, 9.267, 16.36], [8.012, 6.186, 16.603], [0.738, 3.773, 14.484], [8.048, 4.833, 13.129], [6.916, 8.658, 13.722], [9.642, 9.281, 17.959], [4.944, 1.784, 20.069], [10.335, 0.45, 15.657], [8.32, 0.495, 18.481], [1.704, 9.849, 16.936]]}, "structure_after_r2SCAN": {"cell_angstrom": [10.5, 10.5, 29.0], "elements": "O O Si O Si Si Si O O O O Si O O O O O O O Si O Si O Si O Si Si O O Si O Si O O O O O Si O O Si O Si Si O O Si O O O O Si Si O O O Si O Si O O O O O O O O Si O Si Si O Hf O O Hf O Hf O O Hf O Hf O O O O O Hf Hf O O Hf O O O O Hf O O Hf O O O O O O O Hf Hf O O O O Hf O Hf O Hf Hf O O Hf Hf Hf O O Hf O O Hf O Hf O O O O Hf O Hf O O O O O Ga O Ga O O O O Sc O Ga O Sc Ga Sc O O O Sc O", "tags": "01110001101101101001010101101101101111000100010111111011000110001001110122111111122221211221121121211211112212212122222112221121222221112211212111111111111111111111", "positions_angstrom": [[1.367, 3.552, 9.144], [3.297, 1.786, 17.867], [7.0, 4.701, 9.585], [4.774, 3.691, 12.304], [2.68, 0.043, 7.349], [1.785, 3.06, 7.648], [7.221, 2.867, 6.032], [4.394, 9.213, 13.109], [8.972, 9.582, 11.013], [1.906, 1.447, 7.581], [6.618, 8.983, 11.702], [3.764, 7.898, 12.389], [5.672, 4.278, 8.736], [0.531, 6.065, 13.558], [4.547, 6.458, 12.399], [3.459, 10.0, 8.695], [9.31, 4.542, 14.585], [0.466, 3.497, 6.722], [2.461, 7.602, 8.674], [10.356, 1.219, 12.372], [6.526, 1.433, 5.631], [0.113, 6.152, 11.949], [8.234, 2.994, 7.385], [7.434, 9.924, 10.713], [9.153, 5.465, 6.655], [4.779, 5.134, 11.478], [8.926, 0.565, 14.847], [6.089, 9.77, 6.865], [7.142, 1.003, 11.014], [4.434, 0.149, 13.838], [8.081, 5.749, 8.973], [0.009, 9.218, 10.973], [2.43, 2.93, 11.38], [5.876, 3.805, 6.245], [0.629, 2.278, 13.272], [0.185, 7.711, 11.535], [6.295, 5.343, 10.926], [2.133, 4.21, 10.431], [10.291, 7.312, 7.968], [7.688, 7.738, 7.443], [4.943, 3.433, 7.556], [9.058, 0.702, 13.248], [8.811, 6.591, 7.776], [9.366, 3.856, 6.502], [3.839, 0.305, 6.201], [3.603, 8.334, 10.835], [5.399, 0.698, 6.598], [3.601, 4.97, 10.346], [9.223, 5.366, 11.754], [5.915, 7.783, 14.905], [2.798, 3.809, 13.877], [3.085, 9.411, 16.328], [8.046, 2.322, 11.185], [5.242, 8.067, 8.655], [7.764, 3.376, 10.024], [9.628, 1.968, 11.124], [3.756, 8.474, 9.226], [8.5, 3.417, 5.113], [6.584, 8.789, 8.033], [3.659, 1.34, 13.06], [1.202, 5.33, 11.091], [1.533, 9.385, 7.052], [3.312, 3.668, 7.346], [7.314, 9.8, 9.082], [5.997, 0.57, 13.921], [0.505, 9.265, 9.445], [5.182, 1.82, 7.788], [1.876, 7.087, 14.733], [7.618, 3.048, 12.617], [3.376, 2.881, 12.686], [1.046, 8.33, 8.231], [0.706, 10.398, 11.882], [8.364, 10.084, 22.207], [4.866, 1.019, 23.734], [8.533, 9.487, 15.092], [9.998, 8.679, 19.518], [1.399, 9.4, 19.925], [4.98, 0.808, 18.367], [8.388, 9.937, 20.091], [6.516, 2.072, 17.988], [10.078, 3.126, 19.552], [10.111, 5.951, 21.926], [1.359, 4.832, 22.211], [3.114, 0.696, 21.923], [3.112, 5.943, 21.916], [8.155, 6.972, 13.611], [10.114, 0.701, 21.915], [1.329, 2.064, 19.498], [3.348, 4.015, 15.905], [6.613, 7.419, 23.308], [1.361, 1.018, 23.736], [1.572, 3.02, 16.064], [6.5, 2.544, 14.396], [1.359, 3.46, 23.685], [4.883, 2.835, 15.43], [4.782, 5.524, 16.414], [4.858, 3.461, 23.689], [9.367, 6.486, 14.969], [3.111, 3.417, 21.729], [-0.019, 6.994, 18.554], [6.615, 3.321, 19.6], [8.36, 6.271, 23.742], [5.138, 7.47, 19.336], [1.392, 4.586, 20.107], [3.874, 9.466, 17.765], [8.161, 7.46, 19.416], [10.112, 8.674, 21.728], [6.612, 8.672, 21.724], [4.64, 5.772, 18.426], [10.113, 7.421, 23.313], [4.863, 6.27, 23.73], [6.615, 4.985, 18.362], [10.114, 3.425, 21.728], [8.449, 4.628, 20.071], [3.114, 7.416, 23.304], [3.113, 8.669, 21.72], [10.114, 2.168, 23.309], [6.614, 0.7, 21.917], [6.614, 2.166, 23.313], [3.044, 3.072, 19.591], [1.98, 5.625, 15.482], [8.364, 1.018, 23.735], [1.363, 10.083, 22.206], [3.113, 2.166, 23.313], [8.569, 5.808, 18.382], [2.988, 4.451, 18.005], [8.362, 8.713, 23.681], [3.235, 8.611, 19.557], [4.862, 8.711, 23.678], [8.365, 3.46, 23.683], [4.862, 4.828, 22.21], [6.614, 5.947, 21.919], [8.363, 4.835, 22.213], [4.727, 4.593, 20.059], [8.277, 2.137, 19.864], [6.64, 4.7, 14.298], [1.365, 8.711, 23.679], [4.864, 10.082, 22.207], [4.83, 9.944, 20.072], [6.656, 8.767, 19.612], [1.365, 6.27, 23.737], [9.863, 1.923, 17.921], [6.608, 3.421, 21.732], [10.22, 4.591, 18.063], [0.417, 7.835, 15.297], [1.306, 5.648, 18.569], [6.602, 9.984, 18.078], [6.254, 6.124, 15.431], [3.804, 10.469, 15.334], [2.438, 7.581, 13.269], [2.752, 6.858, 18.77], [7.92, 1.68, 15.471], [1.197, 1.495, 17.259], [2.921, 7.953, 15.716], [-0.076, 9.411, 16.189], [8.004, 6.333, 16.467], [0.734, 3.845, 14.401], [8.049, 4.89, 13.051], [6.999, 8.765, 13.69], [9.598, 9.609, 17.818], [4.865, 2.092, 19.92], [10.375, 0.672, 15.564], [8.24, 0.832, 18.286], [1.638, 9.964, 16.808]]}, "run_times": ["melt and quench of 2 cells with the learned potential PET-MAD, 64 runs (164 atoms): 2,582 to 6,351 s each on 4 vCPUs (AMD EPYC, Intel Xeon).", "r²SCAN relaxation, 127 runs (164 atoms): 113 to 1,102 s each on 16 vCPUs (AMD EPYC, Intel Xeon).", "HSE06 single point, 4 runs (164 atoms): 692 to 893 s each on 16 vCPUs (AMD EPYC, Intel Xeon)."]}